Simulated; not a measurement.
{"formula": "CaYIrAg", "space_group": "P4mm", "property": "magnetic ground state among collinear orders", "method": {"name": "r²SCAN", "program": "dft", "known_error": "On metals with no moment on V to Ni or in an f shell in our tests, it told rightly whether a magnet has a net moment or is an antiferromagnet in 4 of 7, gave moments to 7 of 18 that have no magnetic order, and made weak magnets' moments several times too large. Its competing phases and elements may have used any of our builds. Put on one zero, their energies agreed within 0.13 meV per atom in nine of ten, but about one magnetic run in fifty ended in another state."}, "notes": ["The moments are spins alone, and a site's is that within a sphere whose radius is about 0.4 of its atom's shortest bond.", "The values with spin–orbit coupling rest on a further run, with no atom moved and the spins started along c. All the others leave it out.", "The polarisation is averaged over about 0.1 eV."], "caution": "Some of these results are doubtful; see the notes after them.", "structure": {"cell": {"a": 3.457, "c": 7.414}, "sites": [["Ca", "1a", 0, 0, 0], ["Y", "1a", 0, 0, 0.4499], ["Ir", "1b", 0.5, 0.5, 0.247], ["Ag", "1b", 0.5, 0.5, 0.7199]], "relaxed_in": "r²SCAN", "starting_structure": "a calculated one from the Alexandria database"}, "values": {"magnetic_order": "ferromagnetic", "kind_of_order_is_decided_in_this_method": false, "net_moment_μB_per_formula_unit": 0.17, "magnetisation_T": 0.022, "site_moments_μB": {"Ir": 0.21}, "spin_polarisation_at_fermi_level_percent": 1, "with_spin_orbit": {"sizes_of_spin_moments_μB": {"Ir": 0.18}, "net_spin_moment_μB_per_formula_unit": 0.15}, "without_it_on_the_same_k_points": {"sizes_of_spin_moments_μB": {"Ir": 0.22}, "net_spin_moment_μB_per_formula_unit": 0.18}, "list_of_orders": [{"order": "parallel spins", "energy_meV_per_magnetic_atom": 0}, {"order": "spins opposed in all of the Ir–Ir pairs at 7.41 Å", "energy_meV_per_magnetic_atom": 1.8}, {"order": "no moments", "energy_meV_per_magnetic_atom": 6.7}]}, "ground_state": {"method": "r²SCAN", "program": "dft", "energy_above_hull_meV_per_atom": 95}, "notes_on_the_results": {"notes": ["By their coarse meshes of k-points, the list's energies can be several meV off.", "The magnetic order is undecided, since the lowest states are too close to rank with confidence. The values are for one of them. DFT often gives a metal weak moments that the real one lacks, so this one's may not be real.", "No state is clearly lower than this one, of those found from seven collinear starts. The list's distances and energies, per Ir, are from rougher runs with fewer k-points, on the structure relaxed from parallel spins. With the full k-points, and relaxed only where that promised a gain, the best other state lies 0.2 meV per Ir higher. One rougher run, whose opposed spins are slight within the atomic spheres, ended 3.8 meV per Ir above parallel spins, and isn't counted among the other states."]}}